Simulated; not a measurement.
{"formula": "K6Te2Se", "space_group": "Immm", "property": "Bader charges", "method": {"name": "r²SCAN+rVV10, with Bader's analysis of the density", "program": "our DFT code", "known_error": "In our tests on over 100 crystals, our DFT code's and VASP's mean charges of an element differed by 0.01 e in the median, and by about 0.3 e at most, in perchlorates, where our DFT code's match a calculation with all the electrons."}, "notes": ["A Bader charge is not an oxidation state: in a salt it's usually smaller, and in an alloy it also counts how the atoms share the space.", "Our own script averages the atoms' charges, and gives any maximum of the density on a bond between two like atoms of a non-metal or metalloid to those atoms.", "The values leave out spin–orbit coupling.", "The remaining notes are on the crystal's structure and ground state.", "The gap in r²SCAN+rVV10 is typically 20 to 30% too narrow, by our tests.", "With spin–orbit coupling a gap in r²SCAN+rVV10 is usually too narrow, so it needn't be nearer the real one than the gap without."], "values": {"mean_charges_e": {"K": 0.77, "Te": -1.54, "Se": -1.56}, "mean_basin_volumes_Å3": {"K": 25.3, "Te": 70.4, "Se": 57.4}}, "structure": {"cell": {"a": 5.625, "b": 7.97, "c": 16.844}, "sites": [["K", "4g", 0, 0.2646, 0], ["K", "8l", 0, 0.2427, 0.3389], ["Te", "4i", 0, 0, 0.1654], ["Se", "2c", 0.5, 0.5, 0]], "relaxed_in": "r²SCAN+rVV10", "starting_structure": "a calculated one from the Alexandria database"}, "ground_state": {"method": "r²SCAN+rVV10", "program": "our DFT code", "energy_above_hull_meV_per_atom": 6, "magnetic_order": "none"}, "notes_on_the_results": {"notes": ["The basins leave out 7% of the cell, where the density is under 0.001 electrons per bohr³."]}, "run_times": {"this_property": ["Our DFT code, r²SCAN+rVV10 single point with Bader charges (9 atoms, 120 k-points): 47 s on 4 vCPUs (Intel Xeon)."]}}